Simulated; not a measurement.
{"formula": "PbZrO3", "space_group": "Pbam", "property": "a dopant's or impurity's charge states, levels and formation energy", "of": {"defect": "Na on Zr's site"}, "series": ["Guests on Zr's site in PbZrO3 (Pbam)", "Na on Zr's site in different crystals"], "results": {"r²SCAN": {"method": {"name": "r²SCAN supercell at one k-point, searched from several starting structures in PBEsol, corrected for its size, and set against HSE06's band edges, with the energies of the states that are stable or nearly so from a larger supercell of 160 atoms", "program": "VASP 6.6.1 for the supercells and the alignment of the band edges, and our DFT code for the host's permittivities, gap in HSE06 and competing phases, with our own scripts for the search, the relaxations and the size correction", "known_error": "As it's run here, against 16 measured levels of s and p elements on a site (12 in Si or Ge), this method was 0.09 eV off on average, or 7% of the gap (34% at worst), where guessing mid-gap is 31% off. That passed our mark. It gave no value for 2 more. The tests of the method as it's run here weren't blind: the calculation, and our rules for which values count, were refined after results on those cases had been seen, though nothing was fitted to them. Localised holes have come out as much as 0.8 eV too deep, which for Zn in Ga₂O₃ was 108% of the measured depth. Formation energies were checked only for 8 interstitial 3d metals in Si, and were 0.43 eV (16%) from measured ones on average, and mostly too low.", "formation_energies": "They are VASP's, all lowered by 0.03 eV, which is our DFT code's difference from it on single points at a charge of −3, each with its own elements. That is because VASP's PAW files here are lighter."}, "values": {"host_band_gap_in_HSE06_eV": 3.85, "stable_charges": null, "transition_levels": [{"charges": "-2/-3", "above_valence_band_eV": null, "below_conduction_band_eV": null}], "formation_energy_with_fermi_level_at_valence_band_top_eV": {"-2": null, "-3": 5.47}, "formation_energy_with_fermi_level_in_mid_gap_eV": -0.31, "growth_for_these_energies": {"favours_the_defect": "most", "chemical_potentials_from_elements_at_0_K_eV": {"Na": -2.26, "Zr": -9.04}, "in_equilibrium_with": ["the phases into which the crystal would decompose, in its place", "O₂ gas at 1000 K and 1 bar", "solid Na₂ZrO₃ from the Materials Project", "solid ZrO₂ from the Materials Project"]}, "unpaired_electrons": {"-2": 1, "-3": 0}}, "bader_charges": {"method": "Bader's partition of r²SCAN's density in our DFT code, on VASP's structures and spins, in units of e. They are usually much smaller than formal charges.", "by_the_cell's_charge": {"−1": {"guest": 0.87, "atom_that_it_replaces": 2.67, "nearest_neighbours": [{"element": "O", "count": 6, "mean_charge": -1.28, "in_the_perfect_crystal": -1.35}]}, "−3": {"guest": 0.86, "atom_that_it_replaces": 2.67, "nearest_neighbours": [{"element": "O", "count": 6, "mean_charge": -1.32, "in_the_perfect_crystal": -1.35}]}}}, "second_code": {"method": "Our DFT code repeated the stable states in r²SCAN as single points on VASP's structures and spins, with its own PAW files and its own energies of the elements. It then searched each for a lower electronic state, with the spin free and the atoms held. The structures, the band edges, any change in a larger supercell and any hydrogen-like estimate are taken from the first calculation, so those aren't checked.", "formation_energy_from_the_elements_in_mid_gap": {"VASP_eV": 6.5, "dft_eV": 6.47, "difference_as_percent": -0.5}, "search_by_charge": {"−1": "It found no state more than 0.05 eV lower.", "−3": "It found no state more than 0.05 eV lower."}}}, "HSE06": {"method": {"name": "HSE06 supercell at one k-point, with the atoms relaxed from where r²SCAN left them after a search in PBEsol, and corrected for its size, with r²SCAN's changes of energy in a larger supercell of 160 atoms", "program": "Our DFT code, after the semilocal runs in VASP 6.6.1, with our own scripts for the search, the relaxations and the size correction", "known_error": "As it's run here, against 18 measured levels of s and p elements on a site (13 in Si or Ge), this method was 0.08 eV off on average, or 9% of the gap (36% at worst), and mostly too high, where guessing mid-gap is 32% off. That passed our mark. The tests of the method as it's run here weren't blind: the calculation, and our rules for which values count, were refined after results on those cases had been seen, though nothing was fitted to them. It usually binds a localised hole less deeply than the study in r²SCAN does."}, "values": {"host_band_gap_eV": 3.93, "stable_charges": null, "transition_levels": [{"charges": "0/-1", "above_valence_band_eV": null, "below_conduction_band_eV": null}, {"charges": "-1/-3", "above_valence_band_eV": 0.71, "below_conduction_band_eV": 3.21}]}}, "DD-RSH-CAM": {"method": {"name": "DD-RSH-CAM supercell at one k-point, with the atoms relaxed from where r²SCAN left them after a search in PBEsol, and corrected for its size, with r²SCAN's changes of energy in a larger supercell of 160 atoms", "program": "Our DFT code, after the semilocal runs in VASP 6.6.1, with our own scripts for the search, the relaxations and the size correction", "known_error": "As it's run here, against 16 measured levels of s and p elements on a site (13 in Si or Ge), this method was 0.10 eV off on average, or 10% of the gap (42% at worst), and mostly too high, where guessing mid-gap is 31% off. That passed our mark. It gave no value for 2 more. The tests of the method as it's run here weren't blind: the calculation, and our rules for which values count, were refined after results on those cases had been seen, though nothing was fitted to them. Localised holes have come out over 1 eV too deep, which for Li in MgO is over 150% of the measured depth."}, "values": {"stable_charges": null, "transition_levels": null}}}, "formation_energy_from_the_elements_in_mid_gap": {"about": "The guest comes from its element at 0 K, and any atom that it replaces returns to its own, so no compound limits their chemical potentials. The Fermi level is in the middle of HSE06's gap, and each method has its own lowest charge there. The elements have r²SCAN's structures and magnetic orders in each method, but for weak moments and moves worth under 0.05 eV, and any change that r²SCAN found in a larger supercell is added in each. Unless it's noted otherwise, the r²SCAN and rev-vdW-DF2 values are VASP's, shifted by our DFT code's difference from it on single points in r²SCAN. The HSE06 value comes from the same code and supercells as its levels, with no dispersion forces. The rev-vdW-DF2 value comes from single points in VASP on r²SCAN's structures and spins, at each charge within 0.5 eV of the lowest in r²SCAN. HSE06's and rev-vdW-DF2's formation energies haven't been checked against measurements. HSE06's value rests on elemental Zr, and a hybrid is poorly suited to a metal with partly filled d bands.", "r²SCAN": {"program": "VASP, shifted towards our DFT code", "charge": -3, "energy_eV": 6.47}, "HSE06": {"program": "our DFT code", "charge": -3, "energy_eV": 6.46, "by_charge_with_fermi_level_at_valence_band_top_eV": {"−1": 10.92, "−3": 12.34}}, "rev-vdW-DF2": {"program": "VASP, shifted towards our DFT code", "charge": -3, "energy_eV": 6.09}, "agreement": {"on_the_sign": "they agree", "spread_eV": 0.38, "spread_as_percent_of_the_mean_size": 6}}, "explaining_quantities": {"about": "These are for the first supercell, and the charges that came out stable, except those whose energy is only an estimate. Each functional relaxes from the last one's structure, and stops once it's predicted to gain under 8 meV more (16 in r²SCAN, after its first step), so distances may be a few hundredths of an Å off its own minimum, or still the last one's. One k-point can split bonds that should be equal, by as much as 6% for a soft centre in a narrow gap, and so a splitting of that size doesn't show a real distortion. A guest's move off its site may be false too. Orbitals are Kohn–Sham ones at the supercell's one k-point, which misses the band edges, and count from that functional's own valence-band top with no correction for the cell's charge, so they aren't transition levels. The nearest atoms needn't all be bonded.", "host_band_edges_on_r²SCAN's_structure_with_the_mean_potentials_aligned": {"r²SCAN": {"valence_band_top_eV": 0.0, "conduction_band_bottom_eV": 3.27}, "HSE06": {"valence_band_top_eV": -0.44, "conduction_band_bottom_eV": 3.41}}, "host_static_permittivity_in_r²SCAN_principal_values": [45.6, 101.4, 156.6], "r²SCAN": {"moments_and_shares": "within VASP's atomic spheres", "nearest_atoms_of_the_replaced_atom_Å": {"O": [2.05, 2.06, 2.1, 2.11, 2.16, 2.21]}, "by_charge": {"-1": {"is_settled": false, "nearest_atoms_Å": {"O": [2.25, 2.28, 2.33, 2.33, 2.46]}, "guest_off_its_site_Å": 0.16, "largest_move_of_a_host_atom_Å": 0.88, "the_cell's_moment_μB": 0, "highest_filled_orbital": {"eV": -0.03, "percent_on_the_guest": 0}, "lowest_empty_orbital": {"eV": 1.55, "percent_on_the_guest": 0}}, "-3": {"is_settled": false, "nearest_atoms_Å": {"O": [2.21, 2.23, 2.24, 2.31, 2.32, 2.36]}, "guest_off_its_site_Å": 0.1, "largest_move_of_a_host_atom_Å": 0.41, "the_cell's_moment_μB": 0, "highest_filled_orbital": {"eV": -0.09, "percent_on_the_guest": 0}, "lowest_empty_orbital": {"eV": 3.88, "percent_on_the_guest": 0}}}}, "HSE06": {"moments_and_shares": "Hirshfeld's and Voronoi's, in our DFT code", "nearest_atoms_of_the_replaced_atom_Å": {"O": [2.03, 2.05, 2.09, 2.11, 2.16, 2.22]}, "by_charge": {"-1": {"is_settled": false, "nearest_atoms_Å": {"O": [2.28, 2.29, 2.34, 2.36, 2.53]}, "guest_off_its_site_Å": 0.19, "largest_move_of_a_host_atom_Å": 0.94, "the_cell's_moment_μB": 0, "highest_filled_orbital": {"eV": -0.1, "percent_on_the_guest": 0}, "lowest_empty_orbital": {"eV": 2.44, "percent_on_the_guest": 0}}, "-3": {"is_settled": false, "nearest_atoms_Å": {"O": [2.22, 2.23, 2.26, 2.33, 2.35, 2.4]}, "guest_off_its_site_Å": 0.12, "largest_move_of_a_host_atom_Å": 0.44, "the_cell's_moment_μB": 0, "highest_filled_orbital": {"eV": -0.17, "percent_on_the_guest": 0}, "lowest_empty_orbital": {"eV": 4.55, "percent_on_the_guest": 0}}}}, "DD-RSH-CAM": {"moments_and_shares": "Hirshfeld's and Voronoi's, in our DFT code", "nearest_atoms_of_the_replaced_atom_Å": {"O": [2.01, 2.05, 2.09, 2.1, 2.13, 2.25]}, "by_charge": {"-1": {"is_settled": false, "nearest_atoms_Å": {"O": [2.28, 2.29, 2.3, 2.31, 2.36, 2.64]}, "guest_off_its_site_Å": 0.26, "largest_move_of_a_host_atom_Å": 1.03, "the_cell's_moment_μB": 0, "highest_filled_orbital": {"eV": -0.16, "percent_on_the_guest": 0}, "lowest_empty_orbital": {"eV": 3.3, "percent_on_the_guest": 0}}, "-3": {"is_settled": false, "nearest_atoms_Å": {"O": [2.19, 2.24, 2.25, 2.29, 2.37, 2.43]}, "guest_off_its_site_Å": 0.12, "largest_move_of_a_host_atom_Å": 0.6, "the_cell's_moment_μB": 0, "highest_filled_orbital": {"eV": -0.29, "percent_on_the_guest": 0}, "lowest_empty_orbital": {"eV": 5.01, "percent_on_the_guest": 0}}}}}, "structure": {"host": {"relaxed_in": "r²SCAN", "relaxed_by": "our DFT code", "cell": {"a": 5.916, "b": 11.826, "c": 8.22}, "sites": [["Pb", "4g", 0.2027, 0.1301, 0], ["Pb", "4h", 0.1936, 0.1242, 0.5], ["Zr", "8i", 0.2397, 0.3762, 0.2504], ["O", "4e", 0, 0, 0.2963], ["O", "4f", 0, 0.5, 0.2687], ["O", "4g", 0.1987, 0.9032, 0], ["O", "4h", 0.2235, 0.8446, 0.5], ["O", "8i", 0.0328, 0.2382, 0.2205]], "starting_structure": "a measured one from the Crystallography Open Database"}, "defect_in_r²SCAN": {"supercell_vectors_Å": [[-5.916, 0.0, 8.22], [5.916, 0.0, 8.22], [0.0, 11.826, 0.0]], "the_16_nearest_atoms_from_the_guest_by_charge_Å": {"-1, not settled": [["O", -1.12, -1.94, -0.16], ["O", 0.46, 0.29, -2.21], ["O", 0.41, -0.51, 2.18], ["O", -1.01, 1.99, 0.68], ["O", 1.78, 1.45, 0.42], ["O", 1.92, -1.53, -0.17], ["Pb", 2.66, -0.26, 1.79], ["Pb", -0.08, -2.82, 1.79], ["Pb", 2.69, -0.19, -2.0], ["Pb", 0.66, 2.84, 1.71], ["Pb", 0.4, 2.79, -2.06], ["Pb", -0.08, -2.87, -2.02], ["Pb", -3.02, -0.19, -2.01], ["Pb", -3.08, -0.04, 2.17], ["Zr", -2.74, 2.9, 0.02], ["Zr", 0.06, -0.07, 4.1]], "-3, not settled": [["O", -1.15, -1.88, -0.08], ["O", -1.4, 1.66, 0.5], ["O", 0.5, 0.44, -2.14], ["O", 0.34, -0.41, 2.25], ["O", 1.64, 1.57, 0.46], ["O", 1.92, -1.37, -0.12], ["Pb", 2.6, -0.07, 1.86], ["Pb", 0.21, 2.69, 1.9], ["Pb", 2.7, -0.09, -1.92], ["Pb", -0.17, -2.75, 1.85], ["Pb", 0.35, 2.82, -1.91], ["Pb", -0.15, -2.87, -1.94], ["Pb", -3.05, 0.11, 2.03], ["Pb", -3.11, -0.07, -2.01], ["Zr", 0.07, -0.01, -4.08], ["Zr", -2.82, 2.97, 0.08]]}}}, "notes": {"on all the methods": ["The perfect crystal gains by a distortion that a defect or a carrier set off in another calculation, so it is probably unstable at 0 K. These numbers count from the undistorted form, and a state whose cell has taken up that distortion comes out too low.", "Charges from −1 to −3 were calculated, in a supercell of 80 atoms whose images lie 10.1 Å apart. There, at one mean-value k-point, away from Γ, VASP relaxed 47 defect structures with PBEsol, and then, with r²SCAN, the best at each charge that the defect held. A relaxation stops, often at its first step in the second functional, once it is predicted to gain under 4 meV more in the first or 8 meV in the second (16 after its first step), and that gain is counted. One that runs out of steps may have up to 50 meV left. The size correction (after Kumagai and Oba) uses a static permittivity of 46 to 157 by axis. Of the structures in PBEsol, 20 began from random distortions, at charges of −1, −2 and −3, and three of these came to no usable end. Where PBEsol left other forms near the best there, the lowest few were relaxed in r²SCAN too. That stage found no clearly lower state that is counted.", "Every value leaves out spin–orbit coupling, which in r²SCAN narrows the host's gap by 0.29 eV (9%).", "The host was relaxed with its symmetry kept. On a coarser k-mesh that both codes took, VASP's gap with the supercell's PAW files differs from our DFT code's in HSE06 by +0.016 eV (+0.4%), and in DD-RSH-CAM by +0.048 eV (+1.1%). The conduction-band bottom is set by our DFT code's gap, so depths below it from VASP's cells would change by as much against VASP's own.", "DD-RSH-CAM's share of exact exchange comes from the electronic permittivity in r²SCAN, and wasn't made self-consistent. Fitted to the screening in the random-phase approximation on r²SCAN's bands, its inverse range is 1.36 Å⁻¹.", "The search can still miss a lower structure. In 91 settled defects of a random sample, twelve further random starting structures at each charge that they held lowered the least energy at some Fermi level by over 0.1 eV in 11, in r²SCAN's first supercell. The median of those falls was 0.4 eV (17% of the gap), and the largest 1.9 eV. Counting unstable charges too, 27 of 424 states fell by over 0.1 eV. This record's values include no such further random structures.", "To scale any error here, 0.1 eV is 2.6% of this crystal's gap in HSE06. The tests and other runs of ours that the methods' notes cite mostly used earlier builds of the programs."], "on r²SCAN": ["Aligned by the mean electrostatic potential, HSE06's valence-band top lies 0.45 eV below r²SCAN's, and its conduction-band bottom 0.14 eV above r²SCAN's, whose gap is 3.27 eV with the supercell's settings. Unless it is said below, a deep level stays put while those edges move, so its depth changes by that edge's shift.", "With r²SCAN, VASP also relaxed the states that are stable or nearly so in a larger supercell, of 160 atoms whose images lie 14.4 Å apart, and corrected them likewise. That changed their energies by −0.10 eV at −1, −0.09 eV at −2, −0.09 eV at −2 with the hole trapped, −0.07 eV at −2 with the hole trapped in another way and −0.13 eV at −3. The results include those changes, while the structures and the relaxation that follows a capture are the first cell's. Any other charge takes the change of the nearest one that was repeated without a trapped carrier. Counting from the valence-band top, the first cell alone gave (0/−1) not settled; (−1/−3) at 0.76 eV. Not all of that is settled. A still larger cell might move the formation energy by up to as much again, either way.", "It isn't known whether the defect can turn positive. It isn't clear whether one of its orbitals shifts with a band edge from r²SCAN to HSE06, which leaves its level (−1/−3) unsettled.", "At a charge of −3, it has 6 O at 2.21 to 2.36 Å, where Zr had 6 O at 2.04 to 2.21 Å. At a charge of −1, it has 6 O at 2.25 to 2.46 Å, where Zr had 6 O at 2.04 to 2.21 Å, and one O atom has moved 0.9 Å off its site.", "These energies put the crystal 34 meV per atom above its competing phases of other formulas, so it is taken as level with them, which narrows the chemical potentials' range or fixes them.", "The following capture's numbers are only for information, and aren't settled, since the energy of one of its two charges isn't. At a charge of −2 the defect can capture an electron from the conduction-band bottom, which frees 3.31 eV. The atoms then move, by 4.5 amu^½ Å in mass-weighted distance, and give 0.92 eV to phonons, so the emission peaks at 2.39 eV. Of that relaxation, 0.29 eV is the correction for the cell's size, mostly for the ions' polarisation beyond it. The motion and its forces are only those within the cell. By the forces that set off that motion, the phonons' mean energy is 52 meV, and so the Huang–Rhys factor is 18. That makes the band 0.52 eV wide at half its height in the cold, and 0.59 eV at 300 K. The two states' parabolas cross 1.5 eV up, which is the classical barrier to capture without light. Any error in HSE06's gap passes into these energies. This capture is at the level (−2/−3), 0.55 eV above the valence-band top and 3.31 eV below the conduction-band bottom. That isn't among the levels above, since the state at a charge of −2 misses being stable by 0.20 eV where it comes nearest. In that state the hole traps itself. 31% of its orbital is on one Pb, with 42% in all on three O nearby. The Pb's 3 bonds to O, of 2.31 to 2.46 Å, shorten by between 0.10 and 0.14 Å.", "These further numbers aren't settled. With a calculated band mass of 0.74 free-electron masses, a hydrogen-like model would bind the hole at a charge of 0 by under 0.01 eV.", "The charge −2 misses being stable by 0.20 eV. But its hole is taken to move with the valence-band top from r²SCAN to HSE06, which adds 0.45 eV, while those at −1 aren't, with much the same bonds to the guest. So it may be stable, and its energy and levels aren't settled. Whether a charge more positive than −2 is stable isn't known, since that turns on an energy that this method can't give.", "These numbers aren't settled, and are only for information. The charges that came out stable are 0, −1 and −3. With the Fermi level at the valence-band top, the formation energy came out at 3.97 eV or less at a charge of 0, 3.97 eV at −1 and 4.92 eV at −2. A bound isn't a run's energy, but that of the next charge with a weakly bound carrier added. A localised carrier's energy is from an orbital of the distorted cell without it, and moves with its band edge from r²SCAN to HSE06. Counted from the valence-band top, the runs put the level (−1/−3) at 0.75 eV.", "O₂ is taken as no richer than at 1000 K and 1 bar, and all else is at 0 K. With the Fermi level less than 2.03 eV below the conduction-band bottom its energy is below zero, so it would form until it had pushed the Fermi level back.", "In such a compound of Pb, HSE06's gap may be too wide as well as too narrow, and the levels' depths err with it. The edges' error also passes into the formation energies of charged states, and of those with a shallow or localised carrier.", "The chemical potentials rest on energies at 0 K in r²SCAN, by our DFT code, of the elements, the host and any competing phases, each relaxed within its symmetry and searched for lower magnetic states in small cells. Those phases were picked from lists of known and predicted crystals by earlier calculations and learned potentials' estimates, so one may have been missed. Unmeasured cells that seem to be only the host with a little of the guest weren't counted.", "The potentials depend on a compound of which our lists have no measured structure. If it isn't really so stable, the defect would usually cost less.", "Between the charges −1 and −3 this Na's Bader charge changes by only 0.01 e, so the carriers that make that difference probably lie mostly on the host's atoms.", "This Na has no valence electron left to give once the defect's charge is −3, so at −1 the further holes are on the host's atoms.", "Only the nearest neighbours are listed, so longer bonds may be left out."], "on HSE06": ["Our DFT code then relaxed the perfect cell and four of the defect's structures in HSE06, on the same lattice. The perfect cell's atoms moved by up to 0.05 Å, which gained 0.07 eV, and the defect's structures were given the same moves beforehand. The valence-band top and the gap of 3.92 eV are HSE06's by our DFT code for the crystal's own cell, whose atoms were relaxed likewise, but on a k-mesh and with its symmetry kept. That widened the gap by 0.07 eV.", "The study in r²SCAN has these doubts. The charge −2 misses being stable by 0.20 eV. But its hole is taken to move with the valence-band top from r²SCAN to HSE06, which adds 0.45 eV, while those at −1 aren't, with much the same bonds to the guest. So it may be stable, and its energy and levels aren't settled. Whether a charge more positive than −2 is stable isn't known, since that turns on an energy that this method can't give. The hybrid started only from its structures, so a level beside a charge of 0 isn't settled here either.", "At each structure's end our DFT code searched for a lower electronic state, with the net spin free. The atoms were held in that search, so it can miss a state that is lower only once they have moved. For the states that count it found none more than 0.03 eV lower.", "With r²SCAN, VASP also relaxed the states that are stable or nearly so in a larger supercell, of 160 atoms whose images lie 14.4 Å apart, and corrected them likewise. That changed their energies by −0.10 eV at −1, −0.09 eV at −2 and −0.13 eV at −3. HSE06 wasn't run in that cell, and its energies at those charges are given the same changes. Any other charge takes the change of the nearest one that was repeated without a trapped carrier. Where its own hole is spread and not trapped, that state takes the change of the one without it.", "As the Fermi level rises through the gap, the defect's charge seems to go from 0 to −1, then −3. (0/−1) isn't settled: at a charge of 0, its hole might trap itself in so polar a crystal, and no distortion that would trap it was calculated. (−1/−3) lies 0.71 eV above the valence-band top and 3.21 eV below the conduction-band bottom. It takes more than one electron at once (negative U), and there the charge −2 lies 0.39 eV higher. It isn't known whether the defect can turn positive.", "Counting from the valence-band top, the study from r²SCAN's energies, in HSE06's gap of 3.85 eV on r²SCAN's structure, has (0/−1) not settled; (−1/−3) at 0.75 eV. Not all of that study's levels are settled.", "At a charge of −3, it has 6 O at 2.22 to 2.40 Å, where Zr had 6 O at 2.03 to 2.22 Å.", "The defect's own relaxation in HSE06 gained 0.08 eV at −1, 0.05 eV at −2 and 0.04 eV at −3.", "The following capture's numbers are only for information, and aren't settled, since one of its two states isn't counted as stable. At a charge of −1 the defect can capture an electron from the conduction-band bottom, which frees 2.82 eV. The atoms then move, by 12.6 amu^½ Å in mass-weighted distance, and give 1.54 eV to phonons, so the emission peaks at 1.29 eV. Of that relaxation, 0.28 eV is the correction for the cell's size, mostly for the ions' polarisation beyond it. The motion and its forces are only those within the cell. By the forces that set off that motion, the phonons' mean energy is 53 meV, and so the Huang–Rhys factor is 29. That makes the band 0.67 eV wide at half its height in the cold, and 0.77 eV at 300 K. The two states' parabolas cross 0.27 eV up, which is the classical barrier to capture without light. Any error in HSE06's gap passes into these energies. This capture is at the level (−1/−2), 1.10 eV above the valence-band top and 2.82 eV below the conduction-band bottom. That isn't among the levels above, since the state at a charge of −2 misses being stable by 0.39 eV where it comes nearest. In that state, with one unpaired electron and 66% of the atoms' spin on one Pb and two O, it has 6 O at 2.22 to 2.42 Å, where Zr had 6 O at 2.03 to 2.22 Å.", "In such a compound of Pb, HSE06's gap may be too wide as well as too narrow, and the levels' depths err with it.", "This Na has no valence electron left to give once the defect's charge is −3, so at −1 the further holes are on the host's atoms.", "Only the nearest neighbours are listed, so longer bonds may be left out."], "on DD-RSH-CAM": ["Our DFT code then relaxed the perfect cell and four of the defect's structures in DD-RSH-CAM, on the same lattice. The perfect cell's atoms moved by up to 0.17 Å, which gained 0.35 eV, and the defect's structures were given the same moves beforehand. The valence-band top and the gap of 4.42 eV are DD-RSH-CAM's by our DFT code for the crystal's own cell, whose atoms were relaxed likewise, but on a k-mesh and with its symmetry kept. That widened the gap by 0.08 eV. DD-RSH-CAM's share of exact exchange falls from 100% at short range to 18% at long range, which is the inverse of the crystal's electronic permittivity, and is half way between at 0.4 Å. Where a band edge is made of d levels whose shell isn't full, DD-RSH-CAM's gap can be far too wide: by 1 to 3 eV in the monoxides from MnO to NiO (Liu et al., 2020, J. Phys.: Condens. Matter 32, 015502). In our tests it is 0.7 eV too wide in TiO₂, whose shell is empty, and in LiCoO₂, whose cobalt has no moment, it is 6.5 eV where HSE06 gives 4.2.", "At each structure's end our DFT code searched for a lower electronic state, with the net spin free. The atoms were held in that search, so it can miss a state that is lower only once they have moved. For the states that count it found none more than 0.03 eV lower.", "With r²SCAN, VASP also relaxed the states that are stable or nearly so in a larger supercell, of 160 atoms whose images lie 14.4 Å apart, and corrected them likewise. That changed their energies by −0.10 eV at −1, −0.09 eV at −2 and −0.13 eV at −3. DD-RSH-CAM wasn't run in that cell, and its energies at those charges are given the same changes. Any other charge takes the change of the nearest one that was repeated without a trapped carrier. Where its own hole is spread and not trapped, that state takes the change of the one without it.", "Its levels in DD-RSH-CAM aren't settled, since the perfect crystal itself gains 0.31 eV in that hybrid, on r²SCAN's lattice, by the distortion that the defect sets off.", "Counting from the valence-band top, the study from r²SCAN's energies, in HSE06's gap of 3.9 eV, has (0/−1) not settled; (−1/−3) at 0.75 eV. That puts (−1/−3) 3.10 eV below HSE06's conduction-band bottom. Not all of that study's levels are settled.", "These further numbers aren't settled. By DD-RSH-CAM's own states, at −1, −2 and −3, the metastable (−2/−3) lies 0.61 eV above the valence-band top, and (−1/−3) lies 0.95 eV above the valence-band top."]}, "run_times": ["HSE06 single point, with a search for lower states, in our DFT code, 2 runs (80 atoms): 444 to 491 s each on 8 vCPUs (AMD EPYC, Intel Xeon).", "HSE06 relaxation, with a search for lower states, in our DFT code, 5 runs (80 atoms): 687 to 2,080 s each on 8 vCPUs (AMD EPYC, Intel Xeon).", "HSE06 band edges of the host in our DFT code (40 atoms): 43 s on 16 vCPUs (AMD EPYC).", "HSE06 relaxation of the host's own cell in our DFT code (40 atoms): 519 s on 8 vCPUs (Intel Xeon).", "HSE06 band edges of the host in our DFT code (40 atoms): 272 s on 8 vCPUs (Intel Xeon).", "DD-RSH-CAM single point, with a search for lower states, in our DFT code (80 atoms): 1,332 s on 8 vCPUs (Intel Xeon).", "DD-RSH-CAM relaxation, with a search for lower states, in our DFT code, 6 runs (80 atoms): 1,713 to 9,519 s each on 8 vCPUs (AMD EPYC, Intel Xeon).", "DD-RSH-CAM band edges of the host in our DFT code (40 atoms): 105 s on 16 vCPUs (AMD EPYC).", "DD-RSH-CAM relaxation of the host's own cell in our DFT code (40 atoms): 431 s on 8 vCPUs (AMD EPYC).", "DD-RSH-CAM band edges of the host in our DFT code (40 atoms): 444 s on 8 vCPUs (Intel Xeon).", "HSE06 single point of a reference in our DFT code, 2 runs (1 to 2 atoms): 18 to 41 s each on 8 vCPUs (AMD EPYC).", "r²SCAN single point, with a search for lower states, in our DFT code, 3 runs (80 atoms): 58 to 108 s each on 8 vCPUs (AMD EPYC, Intel Xeon).", "r²SCAN single point of a reference in our DFT code, 2 runs (1 to 2 atoms): 4 to 8 s each on 8 vCPUs (AMD EPYC)."]}